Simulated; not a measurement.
{"formula": "ScMgGaAl", "space_group": "Pmmm", "property": "plasma frequency and Fermi velocity", "method": {"name": "r²SCAN", "program": "The DFT code and BoltzTraP2 26.3.1", "known_error": "In our tests on 28 metals, its plasma frequencies missed the measured ones by 13% in the median and were mostly too high, most of all in the magnets Fe and FeSn, at 1.7 and 2.6 times the measured."}, "notes": ["BoltzTraP2 interpolated the bands from 432 irreducible k-points. The sums over the Fermi surface are at 300 K, without spin–orbit coupling. The plasma frequency is Drude's, unscreened. All electrons are taken to have one mean free path λ, which isn't calculated. Correlations that make electrons heavier are left out."], "structure": {"cell": {"a": 4.117, "b": 4.198, "c": 4.213}, "sites": [["Sc", "1a", 0, 0, 0], ["Mg", "1g", 0, 0.5, 0.5], ["Ga", "1f", 0.5, 0.5, 0], ["Al", "1d", 0.5, 0, 0.5]], "relaxed_in": "r²SCAN", "starting_structure": "a calculated one from the Alexandria database"}, "values": {"plasma_frequency_eV": 5.15, "rms_fermi_velocity_1e5_m_per_s": 8.14, "resistivity_times_mean_free_path_1e-16_ohm_m2": 15.8, "lowest_plasma_frequency_eV": 5.11, "highest_plasma_frequency_eV": 5.2, "resistivity_times_mean_free_path_along_best_axis_1e-16_ohm_m2": 15.2, "resistivity_times_mean_free_path_along_worst_axis_1e-16_ohm_m2": 16.4}, "ground_state": {"method": "r²SCAN", "program": "dft", "energy_above_hull_meV_per_atom": 28, "magnetic_order": "none"}, "notes_on_the_results": {"notes": ["The plasma frequency is 5.20 eV along a, 5.14 along c and 5.11 along b, with a root mean square of 5.15. On their own k-mesh, these sums have 0.28 states per eV and atom at the Fermi level.", "The resistivity times λ is 15.2 × 10⁻¹⁶ Ω m² along a, 16.0 along c and 16.4 along b, with a harmonic mean of 15.8."]}, "run_times": {"this_property": ["r²SCAN single point with band energies, 3 runs (4 atoms, 588 k-points): from 9 s (bands at 175 k-points) to 10 s (bands at 320 k-points) on 4 vCPUs (AMD EPYC), summing to 29 s.", "BoltzTraP2, band interpolation and Boltzmann transport, 2 runs (4 atoms, 3 bands): 8 s (432 irreducible k-points) and 9 s (175 irreducible k-points) on 4 vCPUs (AMD EPYC).", "Together these used 3.1 vCPU-minutes."]}}